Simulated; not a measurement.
{"formula": "La2Ir2Te", "space_group": "P6_3/mmc", "property": "optical response and colour of a metal", "method": {"name": "r²SCAN+rVV10", "program": "dft", "known_error": "In our tests on 21 metals, its reflectance near 633 nm missed the measured one by 4 percentage points in the median, but by 19 to 28 in copper, TiN and AuAl₂, and in an earlier test by 38 in VN."}, "notes": ["The spectrum is that of independent particles, without local fields or spin–orbit coupling. The free electrons' damping isn't calculated, but taken as 0.1 eV. The transitions between bands are smeared by 0.1 eV, and their lifetimes, which would smooth peaks and dips, are left out.", "A reflectance is a flat surface's at normal incidence, and the colour is that of its mirror reflection in daylight. They and ε are means over polarisations. The film is free-standing and has that mean ε, and the sunlight is AM1.5G. The sphere is far smaller than the wavelength, and a value for a range is a mean over photon energy.", "r²SCAN+rVV10 misplaces the f levels of La, so the transitions from or to them are unreliable.", "The lowest plasmon is taken as the first energy at which ε₁ rises through zero with an ε₂ under 2, or under 5 if that zero is sharp. The strongest peak of energy loss can lie far higher. Over 8 eV ε₁ often grazes zero, so the plasmon can be many eV wide, and another zero could have counted. Its energy hasn't been tested against measurement."], "values": {"unscreened_plasma_energy_of_free_electrons_eV": 1.68, "polarisation_of_plasmon_and_onset": "none, as they are those of the mean ε", "lowest_plasmon_eV": 13.05, "interband_onset_eV": 0.56, "reflectance_percent": {"450 nm": 50, "550 nm": 46, "633 nm": 48, "650 nm": 47}, "permittivity_at_633_nm": {"ε1": 13, "ε2": 19}, "interband_ε2": {"0.5 eV": 0.43, "0.75 eV": 5.8, "1 eV": 16, "1.25 eV": 20, "1.5 eV": 18, "2 eV": 19, "3 eV": 18, "5 eV": 8.1}, "colour_CIELAB": {"L*": 74, "a*": 3, "b*": -3, "C*": 5}, "sunlight_absorbed_by_an_opaque_piece_percent": 53, "daylight_through_a_10_nm_film_percent": 26, "width_of_hyperbolic_range_eV": 0.02, "absorption_of_a_small_sphere_in_water_um2_per_um3": {"400 to 700 nm": 9.4, "700 to 1350 nm": 3.0}, "mean_interband_ε2_from_800_to_2500_nm": 13}, "structure": {"cell": {"a": 4.37, "c": 16.53}, "sites": [["La", "4e", 0, 0, 0.115], ["Ir", "4f", "1/3", "2/3", 0.5017], ["Te", "2c", "1/3", "2/3", 0.25]], "relaxed_in": "r²SCAN+rVV10", "starting_structure": "a guess, made by putting other elements into another crystal's structure, and relaxing or resizing it with learned potentials"}, "ground_state": {"method": "r²SCAN+rVV10", "program": "dft", "energy_above_hull_meV_per_atom": 3, "magnetic_order": "none"}, "notes_on_the_results": {"notes": ["The mean ε₁ first rises through zero at 0.33 eV, but with an ε₂ of 7.4 that is too damped to count as a plasmon. The lowest zero that is sharp, or has little loss, is the plasmon at 13.05 eV.", "Up to 8 eV, the mean ε₂ of the transitions between bands has local peaks of 20 at 1.2 eV, 19 at 2.0 eV and 19 at 2.8 eV. It first reaches 1 at 0.56 eV. A clear window, in which it stays under 1 just above the plasmon, is looked for only where the plasmon lies under 5 eV.", "At 633 nm, by axis, ε is 11 + 24i across c and 15 + 8.5i along c. Depending on the polarisation, it reflects 52% across c and 39% along c, a contrast of 13 points.", "Between 0.5 and 5 eV, a small sphere of it in water absorbs with its most prominent peak at 4.64 eV, where its cross-section for each volume is 57 μm² per μm³ and ε is −1.2 + 6.8i for the polarisation that absorbs most. The sphere's plasmon needs ε₁ near −3.5 and a small ε₂.", "From 2.86 eV to 3.69 eV, ε₁ is negative for one polarisation and positive for another, and that is the widest of several such stretches. But to count as hyperbolic it has to be larger in size than ε₂ in both, and no such range is 0.05 eV wide. Within that stretch it comes nearest at 3.16 eV, where ε is −3.8 + 14i across c and 8.3 + 22i along c."]}, "run_times": {"this_property": ["r²SCAN+rVV10 single point with independent-particle optics (10 atoms, 300 k-points, 216 bands, k·p interpolation between the k-points): 2.7 min on 4 vCPUs (AMD EPYC)."]}}